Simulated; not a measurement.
{"formula": "In2O3", "space_group": "Ia-3", "property": "a dopant's or impurity's charge states, levels and formation energy", "of": {"defect": "Ce on In's site", "site": ["In", "24d", 0.2839, 0, 0.25]}, "series": ["Guests on In's site in In2O3 (Ia-3)", "Ce on In's site in different crystals"], "results": {"r²SCAN": {"method": {"name": "r²SCAN supercell at one k-point, searched from several starting structures in PBEsol, corrected for its size, and set against HSE06's band edges, with the energies of the states that are stable or nearly so from a larger supercell of 160 atoms", "program": "VASP 6.6.1 for the supercells and the alignment of the band edges, and our DFT code for the host's permittivities, gap in HSE06 and competing phases, with our own scripts for the search, the relaxations and the size correction", "known_error": "Levels of a 4f shell weren't checked against measurement. In r²SCAN, Eu's lay 1.1 and 2.9 eV nearer the valence band, in two crystals, than an empirical model of spectra puts them. Formation energies were checked only for 8 interstitial 3d metals in Si, and were 0.43 eV (16%) from measured ones on average, and mostly too low.", "formation_energies": "They are VASP's, all raised by 0.03 eV, which is our DFT code's difference from it on single points at a charge of +1, each with its own elements. That is because VASP's PAW files here are lighter."}, "values": {"host_band_gap_in_HSE06_eV": 2.6, "stable_charges": [1, 0], "further_charges_may_be_stable": true, "transition_levels": [{"charges": "+1/0", "rests_on": "the carrier's orbital in the distorted cell without it, which avoids self-interaction", "above_valence_band_eV": 2.05, "below_conduction_band_eV": 0.55, "kind": "electron localised at the defect"}], "formation_energy_with_fermi_level_at_valence_band_top_eV": {"+1": -1.96, "0": 0.09}, "formation_energy_with_fermi_level_in_mid_gap_eV": -0.66, "growth_for_these_energies": {"favours_the_defect": "most", "chemical_potentials_from_elements_at_0_K_eV": {"Ce": -5.03, "In": -0.02}, "in_equilibrium_with": ["solid InO from Alexandria", "solid CeO₂ from the Materials Project"]}, "unpaired_electrons": {"+1": 0, "0": 1}, "capture_of_a_carrier": {"charge_before": 0, "captures": "hole", "zero_phonon_line_eV": 2.05, "relaxation_energy_eV": 0.63, "mean_phonon_energy_meV": 67, "huang_rhys_factor": 9.5, "classical_barrier_to_nonradiative_capture_eV": 0.79, "emission_peak_if_radiative_eV": 1.42, "emission_width_at_300_K_eV": 0.52}}, "bader_charges": {"method": "Bader's partition of r²SCAN's density in our DFT code, on VASP's structures and spins, in units of e. They are usually much smaller than formal charges.", "by_the_cell's_charge": {"+1": {"guest": 2.39, "atom_that_it_replaces": 1.95, "nearest_neighbours": [{"element": "O", "count": 6, "mean_charge": -1.28, "in_the_perfect_crystal": -1.3}]}}}, "second_code": {"method": "Our DFT code repeated the stable states in r²SCAN as single points on VASP's structures and spins, with its own PAW files and its own energies of the elements. It then searched each for a lower electronic state, with the spin free and the atoms held. The structures, the band edges, any change in a larger supercell and any hydrogen-like estimate are taken from the first calculation, so those aren't checked. For a localised carrier only the closed shell at its structure was repeated, since its energy is taken from that.", "levels_above_valence_band": {"(+1/0)": {"VASP_eV": 2.05, "dft_eV": 2.12, "difference_as_percent_of_the_gap": 2.5}}, "formation_energy_from_the_elements_in_mid_gap": {"VASP_eV": -5.69, "dft_eV": -5.66, "difference_as_percent": 0.5}, "search_by_charge": {"+1": "It found no state more than 0.05 eV lower."}}}, "HSE06": {"method": {"name": "HSE06 supercell at one k-point, with the atoms relaxed from where r²SCAN left them after a search in PBEsol, and corrected for its size, with r²SCAN's changes of energy in a larger supercell of 160 atoms", "program": "Our DFT code, after the semilocal runs in VASP 6.6.1, with our own scripts for the search, the relaxations and the size correction", "known_error": "Levels of a 4f shell weren't checked against measurement. In r²SCAN, Eu's lay 1.1 and 2.9 eV nearer the valence band, in two crystals, than an empirical model of spectra puts them."}, "values": {"host_band_gap_eV": 2.61, "stable_charges": [1, 0], "further_charges_may_be_stable": true, "transition_levels": [{"charges": "+1/0", "above_valence_band_eV": null, "below_conduction_band_eV": null}]}, "second_code": {"method": "For a random sample, VASP repeated this study in HSE06 with its own PAW files, from the same structures of r²SCAN's, which it relaxed. It shares the host's gap, the step from the supercell's k-point to the valence-band top, the permittivity and r²SCAN's changes in a larger supercell. It tried only the spins that r²SCAN had, and made no search for a lower state.", "formation_energy_from_the_elements_in_mid_gap": {"dft_eV": -6.35, "VASP_eV": -6.33, "difference_as_percent": 0.3}, "result": "Neither code has a settled deep level."}}, "DD-RSH-CAM": {"method": {"name": "DD-RSH-CAM supercell at one k-point, with the atoms relaxed from where r²SCAN left them after a search in PBEsol, and corrected for its size, with r²SCAN's changes of energy in a larger supercell of 160 atoms", "program": "Our DFT code, after the semilocal runs in VASP 6.6.1, with our own scripts for the search, the relaxations and the size correction", "known_error": "Levels of a 4f shell weren't checked against measurement. In r²SCAN, Eu's lay 1.1 and 2.9 eV nearer the valence band, in two crystals, than an empirical model of spectra puts them."}, "values": {"host_band_gap_eV": 3.68, "stable_charges": [1, 0], "further_charges_may_be_stable": true, "transition_levels": [{"charges": "+1/0", "above_valence_band_eV": null, "below_conduction_band_eV": null}]}, "second_code": {"method": "For a random sample, VASP repeated this study in DD-RSH-CAM with its own PAW files, from the same structures of r²SCAN's, which it relaxed. It shares the host's gap, the step from the supercell's k-point to the valence-band top, the permittivity and r²SCAN's changes in a larger supercell. It tried only the spins that r²SCAN had, and made no search for a lower state.", "result": "Neither code has a settled deep level."}}}, "agreement": "The functionals r²SCAN, HSE06 and DD-RSH-CAM agree that this defect can turn positive (a donor level), and that it is stable at a charge of +1 and 0. A level counts here however deep it is, and needn't dope the crystal. Further charges may be stable in each. No level has a value in two of them. Levels that aren't settled in HSE06 and DD-RSH-CAM are left out of this comparison, and may differ more. These results aren't independent: the hybrids start from r²SCAN's structures and spins, or from each other's, and try no other charge, and r²SCAN takes HSE06's band edges.", "formation_energy_from_the_elements_in_mid_gap": {"about": "The guest comes from its element at 0 K, and any atom that it replaces returns to its own, so no compound limits their chemical potentials. The Fermi level is in the middle of HSE06's gap, and each method has its own lowest charge there. The elements have r²SCAN's structures and magnetic orders in each method, but for weak moments and moves worth under 0.05 eV, and any change that r²SCAN found in a larger supercell is added in each. Unless it's noted otherwise, the r²SCAN and rev-vdW-DF2 values are VASP's, shifted by our DFT code's difference from it on single points in r²SCAN. The HSE06 value comes from the same code and supercells as its levels, with no dispersion forces. The rev-vdW-DF2 value comes from single points in VASP on r²SCAN's structures and spins, at each charge within 0.5 eV of the lowest in r²SCAN. HSE06's and rev-vdW-DF2's formation energies haven't been checked against measurements. HSE06's value rests on elemental Ce, and a hybrid is poorly suited to a metal with partly filled d bands.", "r²SCAN": {"program": "VASP, shifted towards our DFT code", "charge": 1, "energy_eV": -5.66}, "HSE06": {"program": "our DFT code", "charge": 1, "energy_eV": -6.35, "by_charge_with_fermi_level_at_valence_band_top_eV": {"+1": -7.66}}, "rev-vdW-DF2": {"program": "VASP, shifted towards our DFT code", "charge": 1, "energy_eV": -5.5}, "agreement": {"on_the_sign": "they agree", "spread_eV": 0.85, "spread_as_percent_of_the_mean_size": 15}}, "explaining_quantities": {"about": "These are for the first supercell, and the charges that came out stable, except those whose energy is only an estimate. Each functional relaxes from the last one's structure, and stops once it's predicted to gain under 8 meV more (16 in r²SCAN, after its first step), so distances may be a few hundredths of an Å off its own minimum, or still the last one's. One k-point can split bonds that should be equal, by as much as 6% for a soft centre in a narrow gap, and so a splitting of that size doesn't show a real distortion. A guest's move off its site may be false too. Orbitals are Kohn–Sham ones at the supercell's one k-point, which misses the band edges, and count from that functional's own valence-band top with no correction for the cell's charge, so they aren't transition levels. The nearest atoms needn't all be bonded.", "host_band_edges_on_r²SCAN's_structure_with_the_mean_potentials_aligned": {"r²SCAN": {"valence_band_top_eV": 0.0, "conduction_band_bottom_eV": 1.66}, "HSE06": {"valence_band_top_eV": -0.75, "conduction_band_bottom_eV": 1.85}}, "host_static_permittivity_in_r²SCAN_principal_values": [10.5, 10.5, 10.5], "r²SCAN": {"moments_and_shares": "within VASP's atomic spheres", "nearest_atoms_of_the_replaced_atom_Å": {"O": [2.14, 2.14, 2.21, 2.21, 2.23, 2.23]}, "by_charge": {"+1": {"nearest_atoms_Å": {"O": [2.18, 2.18, 2.26, 2.26, 2.31, 2.31]}, "guest_off_its_site_Å": 0.03, "largest_move_of_a_host_atom_Å": 0.08, "the_cell's_moment_μB": 0, "highest_filled_orbital": {"eV": -0.06, "percent_on_the_guest": 0}, "lowest_empty_orbital": {"eV": 2.04, "percent_on_the_guest": 99}}, "0": {"nearest_atoms_Å": {"O": [2.24, 2.24, 2.32, 2.33, 2.37, 2.37]}, "guest_off_its_site_Å": 0.04, "largest_move_of_a_host_atom_Å": 0.13, "percent_of_the_trapped_carrier_on_the_guest": 98}}}, "HSE06": {"moments_and_shares": "Hirshfeld's and Voronoi's, in our DFT code", "nearest_atoms_of_the_replaced_atom_Å": {"O": [2.14, 2.14, 2.2, 2.21, 2.22, 2.23]}, "by_charge": {"+1": {"nearest_atoms_Å": {"O": [2.17, 2.17, 2.24, 2.24, 2.29, 2.29]}, "guest_off_its_site_Å": 0.03, "largest_move_of_a_host_atom_Å": 0.08, "the_cell's_moment_μB": 0, "highest_filled_orbital": {"eV": -0.07, "percent_on_the_guest": 0}, "lowest_empty_orbital": {"eV": 3.55, "percent_on_the_guest": 5}}}}, "DD-RSH-CAM": {"moments_and_shares": "Hirshfeld's and Voronoi's, in our DFT code", "nearest_atoms_of_the_replaced_atom_Å": {"O": [2.14, 2.14, 2.21, 2.21, 2.22, 2.22]}, "by_charge": {"+1": {"nearest_atoms_Å": {"O": [2.17, 2.17, 2.23, 2.23, 2.28, 2.28]}, "guest_off_its_site_Å": 0.02, "largest_move_of_a_host_atom_Å": 0.08, "the_cell's_moment_μB": 0, "highest_filled_orbital": {"eV": -0.07, "percent_on_the_guest": 0}, "lowest_empty_orbital": {"eV": 4.67, "percent_on_the_guest": 1}}}}}, "structure": {"host": {"relaxed_in": "r²SCAN", "relaxed_by": "our DFT code", "cell": {"a": 10.157}, "sites": [["In", "8a", 0, 0, 0], ["In", "24d", 0.2839, 0, 0.25], ["O", "48e", 0.0954, 0.1401, 0.6322]], "starting_structure": "a measured one from the Crystallography Open Database"}, "defect_in_r²SCAN": {"supercell_vectors_Å": [[0.0, 0.0, -10.157], [0.0, 10.157, 0.0], [10.157, 0.0, 0.0]], "the_16_nearest_atoms_from_the_guest_by_charge_Å": {"+1": [["O", -1.57, -1.0, -1.14], ["O", -1.57, 1.0, 1.14], ["O", 0.83, -1.35, 1.61], ["O", 0.83, 1.36, -1.61], ["O", 1.26, -1.49, -1.24], ["O", 1.26, 1.49, 1.24], ["In", 2.26, 0.02, 2.57], ["In", 2.26, -0.01, -2.58], ["In", 2.26, -2.57, 0.34], ["In", 2.26, 2.57, -0.35], ["In", -0.33, 2.25, 2.6], ["In", -0.33, -2.24, -2.6], ["O", 3.55, -0.96, 1.11], ["O", 3.55, 0.97, -1.11], ["In", -0.32, -2.9, 2.56], ["In", -0.32, 2.91, -2.56]], "0": [["O", -1.6, -1.04, -1.18], ["O", -1.6, 1.04, 1.18], ["O", 0.88, -1.39, 1.65], ["O", 0.88, 1.39, -1.65], ["O", 1.29, -1.53, -1.27], ["O", 1.29, 1.53, 1.27], ["In", 2.25, -0.02, -2.56], ["In", 2.25, 0.02, 2.56], ["In", 2.25, 2.56, -0.34], ["In", 2.25, -2.56, 0.34], ["In", -0.33, 2.24, 2.58], ["In", -0.33, -2.24, -2.58], ["O", 3.56, 0.96, -1.11], ["O", 3.56, -0.96, 1.11], ["In", -0.3, 2.89, -2.56], ["In", -0.3, -2.89, 2.56]]}}}, "notes": {"on all the methods": ["Charges from +1 to −1 were calculated, in a supercell of 80 atoms whose images lie 10.2 Å apart. There, at one mean-value k-point, away from Γ, VASP relaxed 26 defect structures with PBEsol, and then, with r²SCAN, the best at each charge that the defect held. A relaxation stops, often at its first step in the second functional, once it is predicted to gain under 4 meV more in the first or 8 meV in the second (16 after its first step), and that gain is counted. One that runs out of steps may have up to 50 meV left. The size correction (after Kumagai and Oba) uses a static permittivity of 10.5. Of the structures in PBEsol, 4 began from random distortions on the reported site, at a charge of +1. Where PBEsol left other forms near the best there, the lowest few were relaxed in r²SCAN too. That stage found no clearly lower state that is counted. Each of two sites of In had its own search through the charges. The numbers here are for the site In2, on which the defect costs least in r²SCAN, to within 0.05 eV, at a charge of 0.", "The levels on the other site are only for information, and are from r²SCAN's energies in the first supercell, counted from HSE06's valence-band top. On In1 it costs 0.06 eV more in mid-gap, and has (+1/0) at 2.02 eV.", "Only the nearest neighbours are listed, so longer bonds may be left out.", "An element's sites are numbered in the order in which the structure lists them.", "Every value leaves out spin–orbit coupling, which in r²SCAN hardly changes the host's gap.", "The host was relaxed with its symmetry kept. On a coarser k-mesh that both codes took, VASP's gap with the supercell's PAW files differs from our DFT code's in HSE06 by +0.003 eV (+0.1%), and in DD-RSH-CAM by −0.003 eV (−0.1%).", "DD-RSH-CAM's share of exact exchange comes from the electronic permittivity in r²SCAN, and wasn't made self-consistent. Fitted to the screening in the random-phase approximation on r²SCAN's bands, its inverse range is 1.40 Å⁻¹.", "The search can still miss a lower structure. In 91 settled defects of a random sample, twelve further random starting structures at each charge that they held lowered the least energy at some Fermi level by over 0.1 eV in 11, in r²SCAN's first supercell. The median of those falls was 0.4 eV (17% of the gap), and the largest 1.9 eV. Counting unstable charges too, 27 of 424 states fell by over 0.1 eV. This record's values include no such further random structures.", "To scale any error here, 0.1 eV is 3.8% of this crystal's gap in HSE06. The tests and other runs of ours that the methods' notes cite mostly used earlier builds of the programs."], "on r²SCAN": ["Aligned by the mean electrostatic potential, HSE06's valence-band top lies 0.75 eV below r²SCAN's, and its conduction-band bottom 0.19 eV above r²SCAN's, whose gap is 1.66 eV with the supercell's settings. Unless it is said below, a deep level stays put while those edges move, so its depth changes by that edge's shift.", "With r²SCAN, VASP also relaxed the states that are stable or nearly so in a larger supercell, of 160 atoms whose images lie 14.4 Å apart, and corrected them likewise. That changed their energies by +0.03 eV at +1 and 0.00 eV at 0 with the electron trapped. The results include those changes, while the structures and the relaxation that follows a capture are the first cell's. Any other charge takes the change of the nearest one that was repeated without a trapped carrier. Counting from the valence-band top, the first cell alone gave (+1/0) at 2.08 eV.", "At the level (+1/0) the electron is localised on a single Ce (one with 6 O neighbours). Its energy is taken from the orbital that it fills, in the distorted cell with that orbital empty, since r²SCAN would spread it out, and moves with the conduction-band bottom from r²SCAN to HSE06. It isn't known whether the defect can turn negative, since no starting structure put a second electron into the first one's distortion.", "At a charge of +1, it has 6 O at 2.18 to 2.31 Å, where In had 6 O at 2.14 to 2.23 Å. At a charge of 0 the defect has the localised electron. 98% of its orbital is on one Ce. The Ce's 6 bonds to O, of 2.18 to 2.31 Å, lengthen by 0.06 Å.", "At a charge of 0 the defect can capture a hole from the valence-band top, which frees 2.05 eV. The atoms then move, by 1.1 amu^½ Å in mass-weighted distance, and give 0.63 eV to phonons, so the emission peaks at 1.42 eV. Of that relaxation, 0.27 eV is the correction for the cell's size, mostly for the ions' polarisation beyond it. The motion and its forces are only those within the cell. By the forces that set off that motion, the phonons' mean energy is 67 meV, and so the Huang–Rhys factor is 9.5. That makes the band 0.48 eV wide at half its height in the cold, and 0.52 eV at 300 K. The two states' parabolas cross 0.79 eV up, which is the classical barrier to capture without light. Any error in HSE06's gap passes into these energies. Stiff modes rule the phonons' mean energy, so the Huang–Rhys factor is a lower bound. This isn't the light of a transition within Ce's own d or f shells, which wasn't calculated. The hole is taken from its band's edge, though by this method it first traps itself in this crystal, by 0.34 eV, which would lower the zero-phonon line by as much. In our tests of an earlier version of this method in GaN, emission peaks were 0.15 to 0.9 eV too low, or 4 to 26% of its gap.", "Where Ce has a partly filled d or f shell, its levels are less sure, since r²SCAN misplaces such a shell. Spin–orbit coupling is left out, though it is strong in the f shell of Ce. At a charge of −1 the extra electrons spread widely from each of the search's usual starting structures that settled in PBEsol, whose conduction band lies too low. So four distorted starting structures were relaxed again at a k-point where that band lies 1.64 eV higher. None gave a settled structure with those electrons localised in the gap. A DX centre isn't ruled out.", "O₂ is taken as no richer than at 1000 K and 1 bar, and all else is at 0 K. With the Fermi level less than 1.96 eV above the valence-band top its energy is below zero, so it would form until it had pushed the Fermi level back.", "HSE06 often makes so wide a gap too narrow, by a few tenths of an eV or, in the widest, by over 2 eV, so levels may lie further from one edge or both than is given, and one just inside the true gap may be missed. The edges' error also passes into the formation energies of charged states, and of those with a shallow or localised carrier.", "The chemical potentials rest on energies at 0 K in r²SCAN, by our DFT code, of the elements, the host and any competing phases, each relaxed within its symmetry and searched for lower magnetic states in small cells. Those phases were picked from lists of known and predicted crystals by earlier calculations and learned potentials' estimates, so one may have been missed. Unmeasured cells that seem to be only the host with a little of the guest weren't counted.", "The potentials depend on a compound of which our lists have no measured structure. If it isn't really so stable, the defect would usually cost less."], "on HSE06": ["Our DFT code then relaxed the perfect cell and two of the defect's structures in HSE06, on the same lattice. The perfect cell's atoms hardly moved. The valence-band top and the gap of 2.61 eV are HSE06's by our DFT code for the crystal's own cell, whose atoms were relaxed likewise, but on a k-mesh and with its symmetry kept. That hardly changed the gap.", "At each structure's end our DFT code searched for a lower electronic state, with the net spin free. The atoms were held in that search, so it can miss a state that is lower only once they have moved. For the states that count it found none more than 0.03 eV lower.", "With r²SCAN, VASP also relaxed the states that are stable or nearly so in a larger supercell, of 160 atoms whose images lie 14.4 Å apart, and corrected them likewise. That changed their energies by +0.03 eV at +1 and 0.00 eV at 0. HSE06 wasn't run in that cell, and its energies at those charges are given the same changes. Any other charge takes the change of the nearest one that was repeated without a trapped carrier. Where its own electron is spread and not trapped, that state takes the change of the one without it.", "As the Fermi level rises through the gap, the defect's charge goes from +1 to 0. (+1/0) isn't settled: at a charge of 0, the study in r²SCAN, with self-interaction taken out, traps its electron, and the hybrid binds it less than that study does, and by under 0.6 eV if at all, starting from a structure from that study. It isn't known whether the defect can turn negative.", "Counting from the valence-band top, the study from r²SCAN's energies, in the same gap, has (+1/0) at 2.05 eV. That study's energy at a charge of 0 isn't plain r²SCAN's, whose self-interaction tends to spread a carrier. The trapped electron's energy is taken from its orbital, as calculated in the same structure without that carrier.", "At a charge of +1, it has 6 O at 2.17 to 2.29 Å, where In had 6 O at 2.14 to 2.23 Å.", "The defect's own relaxation in HSE06 gained 0.03 eV at +1. With self-interaction taken out, the study in r²SCAN traps an electron 0.55 eV from the conduction-band bottom, at a charge of 0. Methods can differ by half an eV or more on such a carrier, even on one structure.", "Where Ce has a partly filled d or f shell, its levels are less sure, since its starting structures and spins come from semilocal functionals, and a hybrid too can misplace such a shell. Spin–orbit coupling is left out, though it is strong in the f shell of Ce. At a charge of −1 the extra electrons spread widely from each of the search's usual starting structures that settled in PBEsol, whose conduction band lies too low. So four distorted starting structures were relaxed again at a k-point where that band lies 1.64 eV higher. None gave a settled structure with those electrons localised in the gap. A DX centre isn't ruled out.", "These further numbers aren't settled. A state at a charge of 0 isn't counted, since a carrier is bound less than in r²SCAN with its self-interaction taken out. If it is counted, then by HSE06's own states, at +1 and 0, (+1/0) lies 0.30 eV inside the conduction band.", "No starting structure put a second electron into the first one's distortion, so a state with two may lie lower than any here, which would deepen its level or add one.", "HSE06 often makes so wide a gap too narrow, by a few tenths of an eV or, in the widest, by over 2 eV, so levels may lie further from one edge or both than is given, and one just inside the true gap may be missed."], "on DD-RSH-CAM": ["Our DFT code then relaxed the perfect cell and two of the defect's structures in DD-RSH-CAM, on the same lattice. The perfect cell's atoms moved by up to 0.01 Å, which gained 0.03 eV, and the defect's structures were given the same moves beforehand. The valence-band top and the gap of 3.68 eV are DD-RSH-CAM's by our DFT code for the crystal's own cell, whose atoms were relaxed likewise, but on a k-mesh and with its symmetry kept. That hardly changed the gap. DD-RSH-CAM's share of exact exchange falls from 100% at short range to 23% at long range, which is the inverse of the crystal's electronic permittivity, and is half way between at 0.3 Å.", "At each structure's end our DFT code searched for a lower electronic state, with the net spin free. The atoms were held in that search, so it can miss a state that is lower only once they have moved. For the states that count it found none more than 0.03 eV lower.", "With r²SCAN, VASP also relaxed the states that are stable or nearly so in a larger supercell, of 160 atoms whose images lie 14.4 Å apart, and corrected them likewise. That changed their energies by +0.03 eV at +1 and 0.00 eV at 0. DD-RSH-CAM wasn't run in that cell, and its energies at those charges are given the same changes. Any other charge takes the change of the nearest one that was repeated without a trapped carrier. Where its own electron is spread and not trapped, that state takes the change of the one without it.", "As the Fermi level rises through the gap, the defect's charge goes from +1 to 0. (+1/0) isn't settled: at a charge of 0, the study in r²SCAN, with self-interaction taken out, traps its electron, and the hybrid binds it less than that study does, and by under 0.6 eV if at all, starting from a structure from that study. It isn't known whether the defect can turn negative.", "Counting from the valence-band top, the study from r²SCAN's energies, in HSE06's gap of 2.6 eV, has (+1/0) at 2.05 eV. That puts (+1/0) 0.55 eV below HSE06's conduction-band bottom. That study's energy at a charge of 0 isn't plain r²SCAN's, whose self-interaction tends to spread a carrier. The trapped electron's energy is taken from its orbital, as calculated in the same structure without that carrier.", "At a charge of +1, it has 6 O at 2.17 to 2.28 Å, where In had 6 O at 2.14 to 2.22 Å.", "The defect's own relaxation in DD-RSH-CAM gained 0.04 eV at +1. With self-interaction taken out, the study in r²SCAN traps an electron 0.55 eV from the conduction-band bottom, at a charge of 0. Methods can differ by half an eV or more on such a carrier, even on one structure.", "Where Ce has a partly filled d or f shell, its levels are less sure, since its starting structures and spins come from semilocal functionals, and a hybrid too can misplace such a shell. Spin–orbit coupling is left out, though it is strong in the f shell of Ce. At a charge of −1 the extra electrons spread widely from each of the search's usual starting structures that settled in PBEsol, whose conduction band lies too low. So four distorted starting structures were relaxed again at a k-point where that band lies 1.64 eV higher. None gave a settled structure with those electrons localised in the gap. A DX centre isn't ruled out.", "These further numbers aren't settled. A state at a charge of 0 isn't counted, since a carrier is bound less than in r²SCAN with its self-interaction taken out. If it is counted, then by DD-RSH-CAM's own states, at +1 and 0, (+1/0) lies 0.07 eV inside the conduction band.", "No starting structure put a second electron into the first one's distortion, so a state with two may lie lower than any here, which would deepen its level or add one.", "In our tests on oxides of Zn, Cd or main-group metals, DD-RSH-CAM's gap was usually wider than the measured one, in nine of them by 0.7 eV on average. So this gap may be too wide, and levels may lie nearer one edge or both than is given."]}, "run_times": ["HSE06 single point, with a search for lower states, in our DFT code (80 atoms): 14 s on one H100.", "HSE06 relaxation, with a search for lower states, in our DFT code, 3 runs (80 atoms): 13 to 38 s each on one H200.", "HSE06 band edges of the host in our DFT code (40 atoms): 54 s on 16 vCPUs (AMD EPYC).", "HSE06 relaxation of the host's own cell in our DFT code (40 atoms): 105 s on 8 vCPUs (AMD EPYC).", "HSE06 band edges of the host in our DFT code (40 atoms): 225 s on 8 vCPUs (Intel Xeon).", "DD-RSH-CAM single point, with a search for lower states, in our DFT code (80 atoms): 454 s on 8 vCPUs (AMD EPYC).", "DD-RSH-CAM relaxation, with a search for lower states, in our DFT code (80 atoms): 398 s on 8 vCPUs (AMD EPYC).", "DD-RSH-CAM band edges of the host in our DFT code (40 atoms): 102 s on 16 vCPUs (AMD EPYC).", "DD-RSH-CAM relaxation of the host's own cell in our DFT code (40 atoms): 226 s on 8 vCPUs (Intel Xeon).", "DD-RSH-CAM band edges of the host in our DFT code (40 atoms): 318 s on 8 vCPUs (AMD EPYC).", "DD-RSH-CAM relaxation, with a search for lower states, in our DFT code, 2 runs (80 atoms): 36 to 122 s each on one H200.", "HSE06 single point of a reference in our DFT code, 2 runs (1 atoms): 25 to 26 s each on 8 vCPUs (AMD EPYC).", "r²SCAN single point, with a search for lower states, in our DFT code, 3 runs (80 atoms): 41 to 44 s each on 8 vCPUs (AMD EPYC).", "r²SCAN single point of a reference in our DFT code, 2 runs (1 atoms): 3 to 4 s each on 8 vCPUs (AMD EPYC)."]}